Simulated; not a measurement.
{"formula": "Bi2Te3", "space_group": "R3m", "property": "quasiparticle band gap", "method": {"name": "G₀W₀ from r²SCAN, without phonons or spin–orbit coupling", "program": "dft", "known_error": "In our tests on nine simple compounds of Tl, Pb or Bi, G₀W₀ from r²SCAN was 0.7 eV too wide on average without spin–orbit coupling."}, "notes": ["Spin–orbit coupling on Bi and Te can narrow the gap by tenths of an eV or more where their p or d states form a band edge, above all a degenerate one.", "The DFT code gives the quasiparticle levels, and our own scripts extrapolate them in plane waves and k-points and interpolate them onto a denser mesh of k-points.", "The remaining notes are on the crystal's structure and ground state.", "The ground state's two gaps alone don't show whether spin–orbit coupling has inverted the bands."], "caution": "Some of these results are doubtful; see the notes after them.", "structure": {"cell": {"a": 4.371, "c": 32.132}, "sites": [["Bi", "3a", 0, 0, 0], ["Bi", "3a", 0, 0, 0.13], ["Te", "3a", 0, 0, 0.2799], ["Te", "3a", 0, 0, 0.5169], ["Te", "3a", 0, 0, 0.7318]], "relaxed_in": "r²SCAN+rVV10", "starting_structure": "a calculated one from the Alexandria database"}, "values": {"band_gap_eV": 0.79, "gap_type": "direct", "valence_top_at": "Γ", "conduction_bottom_at": "Γ", "least_direct_gap_eV": 0.79, "numerical_error_eV": 0.05, "quasiparticle_weight_at_valence_top": 0.76, "quasiparticle_weight_at_conduction_bottom": 0.78, "gap_between_the_same_states_in_r²SCAN_eV": 0.6, "gap_between_the_same_states_with_bare_exchange_eV": 4.2, "band_gap_with_spin_orbit_eV": null}, "measured": ["Measured on Bi2Te3 (Sb2Te3 type): band gap 0.13 eV (single crystal, 290 K, indirect, nearly intrinsic crystal, optical transmission).", "Measured on Bi2Te3 (rhombohedral tetradymite, R-3m): band gap 0.17 eV.", "Measured on Bi2Te3 (tellurobismuthite, R-3m): band gap 0.15 eV.", "Measured on Bi2Te3 (R-3m): smallest direct gap 0.18 eV."], "ground_state": {"method": "r²SCAN+rVV10", "program": "dft", "energy_above_hull_meV_per_atom": 10, "band_gap_eV": 0.58, "band_gap_with_spin_orbit_eV": 0.22, "magnetic_order": "none"}, "notes_on_the_results": {"notes": ["G₀W₀ starts from r²SCAN without rVV10, whose gap on this structure is 0.60 eV.", "On 100 k-points, with the screening and the empty bands cut off at 100 eV, G₀W₀'s gap is an unconverged 0.71 eV. Extrapolating the mesh, from 25 and 100 points, changes that by 0.00 eV. Extrapolating the basis, by runs with harder PAW files and cutoffs of up to 260 eV on a coarser mesh, and by a remainder that is fitted to higher cutoffs in small cells, changes it by +0.08 eV. The numerical error is about ±0.05 eV, mostly from the basis.", "The gap with spin–orbit coupling isn't given as a value. The coupling leaves r²SCAN with a least direct gap of 0.28 eV, too narrow to rule out an inversion of the bands. Adding its shifts all the same would leave 0.42 eV, which may be far out. If the bands are inverted, the shifts go to the wrong states, and that figure is too wide by about twice r²SCAN's inverted gap.", "The remaining notes are on the crystal's structure and ground state.", "The crystal lies 10 meV per atom above another structure of this formula, a measured one (COD 9012064) in space group R-3m."]}, "run_times": {"this_property": ["G₀W₀@r²SCAN quasiparticle energies with their ground state, 5 runs (5 atoms): from 7 s (4 k-points, 480 bands, 105 eV screening cutoff) to 55 s (4 k-points, 1,734 bands, 260 eV screening cutoff) on 4 vCPUs (Intel Xeon), summing to 1.8 min.", "G₀W₀@r²SCAN quasiparticle energies with their ground state (5 atoms, 100 k-points, 441 bands, 100 eV screening cutoff): 50 s on 16 vCPUs (Intel Xeon).", "r²SCAN+rVV10 single point with band energies, 2 runs (5 atoms, 144 k-points): 8 s (bands at 2 k-points) and 14 s (bands at 12 k-points) on 4 vCPUs (Intel Xeon).", "r²SCAN single point, 2 runs (5 atoms): 6 s (64 k-points) and 12 s (338 k-points) on 4 vCPUs (AMD EPYC).", "r²SCAN single point with band energies, 4 runs (5 atoms): from 5 s (100 k-points, bands at 8 k-points) to 17 s (144 k-points, bands at 94 k-points) on 4 vCPUs, summing to 43 s.", "r²SCAN+SOC single point with band energies (5 atoms, 100 k-points, with a search for the band edges over many further k-points): 13 s on 16 vCPUs (Intel Xeon).", "r²SCAN+SOC single point with band energies (5 atoms, 100 k-points, bands at 8 k-points): 14 s on 4 vCPUs (Intel Xeon).", "Together these used 31 vCPU-minutes."]}}